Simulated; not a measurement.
{"formula": "BaPdCr2O8", "space_group": "P-3", "property": "Bader charges", "method": {"name": "r²SCAN, with Bader's analysis of the density", "program": "our DFT code", "known_error": "In our tests on over 100 crystals, our DFT code's and VASP's mean charges of an element differed by 0.01 e in the median, and by about 0.3 e at most, in perchlorates, where our DFT code's match a calculation with all the electrons."}, "notes": ["A Bader charge is not an oxidation state: in a salt it's usually smaller, and in an alloy it also counts how the atoms share the space.", "Our own script averages the atoms' charges, and gives any maximum of the density on a bond between two like atoms of a non-metal or metalloid to those atoms.", "The remaining notes are on the crystal's structure and ground state.", "r²SCAN can choose the wrong magnetic order, or give one to a crystal that really has none."], "caution": "The crystal's structure or ground state is in some doubt; see the notes after the results.", "values": {"mean_charges_e": {"Ba": 1.69, "Pd": 1.33, "Cr": 2.16, "O": -0.92}, "mean_basin_volumes_Å3": {"Ba": 23.8, "Pd": 13.5, "Cr": 7.4, "O": 15.8}}, "structure": {"cell": {"a": 5.247, "c": 7.489}, "sites": [["Ba", "1a", 0, 0, 0], ["Pd", "1b", 0, 0, 0.5], ["Cr", "2d", "1/3", "2/3", 0.2526], ["O", "2d", "1/3", "2/3", 0.0343], ["O", "6g", 0.0697, 0.3399, 0.3181]], "relaxed_in": "r²SCAN", "starting_structure": "a calculated one from the Alexandria database"}, "ground_state": {"method": "r²SCAN", "program": "our DFT code", "energy_above_hull_meV_per_atom": 40, "magnetic_order": "ferromagnetic", "kind_of_order_is_decided_in_this_method": false}, "notes_on_the_results": {"notes": ["The remaining notes are on the crystal's structure and ground state.", "The magnetic order is undecided, since the lowest states are too close to rank with confidence.", "The gap depends on the order: in r²SCAN and on the same k-points, another state, with opposed spins and no net moment, has a gap that is 0.06 eV wider.", "Without a U, the gap in r²SCAN of a compound with moments on an open d shell can be several times too narrow."]}, "run_times": {"this_property": ["Our DFT code, r²SCAN single point with Bader charges (12 atoms, 192 k-points, spin-polarised): 14 s on 16 vCPUs (AMD EPYC)."]}}